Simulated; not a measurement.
{"formula": "Mg3Ag3AuZn2", "space_group": "P-62m", "property": "electric field gradients and quadrupole couplings", "method": {"name": "r²SCAN", "program": "dft", "known_error": "These runs use's own PAW data, which differ from the ground state's."}, "notes": ["The gradients are for atoms at rest. Vzz is the tensor's principal value of largest size. A coupling is the size of eQVzz/h, for the isotope's tabulated quadrupole moment Q (Stone, IAEA, INDC(NDS)-0833, 2021).", "Spin–orbit coupling is left out, which can move the gradients at and beside Au. In our tests it moved some heavy elements' by next to nothing, and Bi's in Bi₂Se₃ by over half."], "caution": "Some of these results are doubtful; see the notes after them.", "structure": {"cell": {"a": 7.786, "c": 2.938}, "sites": [["Mg", "3f", 0.293, 0, 0], ["Ag", "3g", 0.6185, 0, 0.5], ["Au", "1b", 0, 0, 0.5], ["Zn", "2c", "1/3", "2/3", 0]], "relaxed_in": "r²SCAN", "starting_structure": "a calculated one from the Alexandria database"}, "values": {"sites": {"Mg": {"Vzz_1e21_V_per_m2": -0.95, "asymmetry": 0.49, "isotope": "25Mg", "quadrupole_coupling_size_MHz": 4.59, "highest_NQR_line_MHz": 1.32}, "Ag": {"Vzz_1e21_V_per_m2": -2.44, "asymmetry": 0.06}, "Au": {"Vzz_1e21_V_per_m2": 7.14, "asymmetry": 0.0, "Vzz_axis": "along c (towards a neighbouring Au)", "isotope": "197Au", "quadrupole_coupling_size_MHz": 94.4, "highest_NQR_line_MHz": 47.2}, "Zn": {"Vzz_1e21_V_per_m2": 2.11, "asymmetry": 0.0, "isotope": "67Zn", "quadrupole_coupling_size_MHz": 6.22, "highest_NQR_line_MHz": 1.87}}}, "ground_state": {"method": "r²SCAN", "program": "dft", "energy_above_hull_meV_per_atom": 66, "magnetic_order": "none"}, "notes_on_the_results": {"notes": ["By Löwdin's projections in the DFT code, Au's d orbitals hold 9.82 electrons, and dxy + dx²−y² − (dxz + dyz)/2 − dz² is 0.00, with z along the axis of Vzz. These counts move charge from anions to cations, so they compare only between sites with like neighbours, and to about 0.03 electron. A positive imbalance makes Vzz more positive, but uneven p orbitals, which aren't counted, often outweigh it.", "The gradient at Au is less sure than the known error says. Those of linear gold(I) were 11 to 38% too small, and those of square-planar gold(III) up to 1.9 mm/s off, most of all where the measured one is near zero.", "At Mg, Ag and Zn, a coarser mesh of k-points may change the gradient by up to a quarter, or by 0.04 × 10²¹ V/m² where it is small."]}, "run_times": {"this_property": ["r²SCAN single point with electric field gradients (9 atoms, 3,388 k-points): 94 s on 4 vCPUs (Intel Xeon).", "r²SCAN single point with electric field gradients on a coarser k-mesh as a check (9 atoms, 1,408 k-points): 35 s on 4 vCPUs (Intel Xeon).", "r²SCAN single point (9 atoms, 833 k-points): 39 s on 4 vCPUs (AMD EPYC).", "Together these used 11 vCPU-minutes."]}}